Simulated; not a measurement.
{"formula": "ZnSnSi2O6", "space_group": "C2/c", "property": "Bader charges", "method": {"name": "r²SCAN, with Bader's analysis of the density", "program": "our DFT code", "known_error": "In our tests on over 100 crystals, our DFT code's and VASP's mean charges of an element differed by 0.01 e in the median, and by about 0.3 e at most, in perchlorates, where our DFT code's match a calculation with all the electrons."}, "notes": ["Sites are numbered by element in the order of the structure's list, and are given only where an element's atoms differ by 0.05 e or more.", "A Bader charge is not an oxidation state: in a salt it's usually smaller, and in an alloy it also counts how the atoms share the space.", "Our own script averages the atoms' charges, and gives any maximum of the density on a bond between two like atoms of a non-metal or metalloid to those atoms.", "The values leave out spin–orbit coupling.", "The remaining notes are on the crystal's structure and ground state.", "The gap in r²SCAN is typically 20 to 30% too narrow, by our tests."], "values": {"mean_charges_e": {"Zn": 1.38, "Sn": 1.47, "Si": 3.34, "O": -1.59}, "charges_of_unlike_sites_e": {"O1": -1.5, "O2": -1.56, "O3": -1.7}, "mean_basin_volumes_Å3": {"Zn": 11.2, "Sn": 21.6, "Si": 2.8, "O": 15.8}}, "structure": {"cell": {"a": 10.816, "b": 9.629, "c": 5.438, "beta": 110.21}, "sites": [["Zn", "4e", 0, 0.2132, 0.25], ["Sn", "4e", 0, 0.6498, 0.25], ["Si", "8f", 0.2285, 0.0944, 0.7193], ["O", "8f", 0.0905, 0.1812, 0.6179], ["O", "8f", 0.1441, 0.3071, 0.1671], ["O", "8f", 0.2278, 0.0084, 0.4586]], "relaxed_in": "r²SCAN", "starting_structure": "a calculated one from the Alexandria database"}, "ground_state": {"method": "r²SCAN", "program": "our DFT code", "energy_above_hull_meV_per_atom": 86, "magnetic_order": "none"}, "run_times": {"this_property": ["Our DFT code, r²SCAN single point with Bader charges (20 atoms, 144 k-points): 15 s on 16 vCPUs (Intel Xeon)."]}}